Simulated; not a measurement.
{"formula": "LuAlO3", "space_group": "Pnma", "property": "large polarons", "method": {"name": "r²SCAN, by Fröhlich's model and Feynman's solution of it, from the band masses, the Born charges and the vibrations at Γ", "program": "our DFT code", "known_error": "In our tests on six simple semiconductors and halides, the electrons' coupling lay within 20% of the value that follows from measurements in five (listed by Devreese, arXiv:cond-mat/0004497) and was half of it in CuCl (whose measured phonon we took from memory), and holes, edges of d or f bands and compounds of Pb, Bi or Po weren't tested."}, "notes": ["r²SCAN puts lutetium's filled 4f level too high, which may make the holes too heavy. In our tests on 66 wide-gap oxides of Lu, their conductivity mass in r²SCAN was typically 1.5 times that on HSE06's bands, and in 20 it was over twice that.", "Masses are in electron masses, at the polar phonons' energy from each band edge, and α is the Fröhlich coupling. The model leaves out short-range forces, which can trap a carrier whatever its α.", "Here k is in the reciprocal vectors of the cell that is given.", "The remaining notes are on the crystal's structure and ground state.", "The gap in r²SCAN is typically 20 to 30% too narrow, by our tests."], "caution": "The crystal's structure or ground state is in some doubt; see the notes after the results.", "structure": {"cell": {"a": 5.33, "b": 7.307, "c": 5.094}, "sites": [["Lu", "4c", 0.0632, 0.25, 0.484], ["Al", "4a", 0, 0, 0], ["O", "4c", 0.471, 0.25, 0.5971], ["O", "8d", 0.2008, 0.5503, 0.6992]], "relaxed_in": "r²SCAN", "starting_structure": "a calculated one from the Materials Project"}, "values": {"electron_frohlich_coupling": 1.93, "electron_polaron_binding_meV": 155, "electron_polaron_mass_m_e": 1.2, "hole_frohlich_coupling": 4.65, "hole_polaron_binding_meV": 390, "hole_polaron_mass_m_e": 13, "mean_longitudinal_polar_phonon_meV": 78}, "ground_state": {"method": "r²SCAN", "program": "our DFT code", "energy_above_hull_meV_per_atom": 8, "magnetic_order": "none"}, "notes_on_the_results": {"notes": ["ε∞ is 3.82 and ε₀ is 15.6, and 1/ε∞ − 1/ε₀, as a mean over directions, is 0.197. The longitudinal polar modes that screen most lie between 34 and 94 meV.", "Electrons, at Γ: the conductivity mass is 0.82, and α uses ⟨√m⟩² = 0.53. Summed over the polar modes, α is 1.93, and with a mean phonon of 78 meV the length √(ħ/2mω) is 9.6 Å. The polaron is bound by 155 meV, and its mass is 1.2. Many carriers would lie further from the edge than the band was followed, so the conductivity mass and the polaron's mass are rough. Another valley at a point near k = (0, 0, 0.3), 0.07 eV further from the gap, is left out.", "Holes, at Γ: the conductivity mass is 3.8, and α uses ⟨√m⟩² = 3.1. Summed over the polar modes, α is 4.65, and with a mean phonon of 78 meV the length √(ħ/2mω) is 4.0 Å. The polaron is bound by 390 meV, and its mass is 13. By direction and band, the masses run from about 1.2 to 4.5 or more, so one mass stands for them only roughly. So heavy a carrier, with so short a length, may really be a small polaron, which this model doesn't describe. Another valley at a point near k = (0, 0, 0.46), 0.08 eV further from the gap, is left out.", "Each band within 0.12 eV of an edge is calculated out to 0.4 Å⁻¹ from it, and interpolated smoothly between the calculated directions. The conductivity mass is from the carriers' mean squared speed in those bands, by Boltzmann's weights. Their kT is set to two fifths of the phonons' energy, so that a parabolic band's current would be carried at that energy.", "For the coupling and the range of masses, a band is taken as a parabola in each direction, which understates α and the polaron's mass where it flattens further out. Where it doesn't reach the phonons' energy, the parabola is fitted where it comes nearest to that, and is rough. In the coupling, a split-off band counts by its Boltzmann factor at 300 K, or is left out if it's over 0.04 eV away and flat in some direction. A polaron's mass is the conductivity mass times the factor that Feynman's whole solution gives for the ellipsoid that best fits its band.", "The remaining notes are on the crystal's structure and ground state.", "Only estimates put some other structures of this formula higher, so one may still be lower. They rest partly on a stored DFT result in VASP's r²SCAN+rVV10, shifted by a fit to the scale of our DFT code's r²SCAN, and partly on structures that a learned potential relaxed, and DFT didn't."]}, "run_times": {"this_property": ["Our DFT code, r²SCAN DFPT Γ-point phonons, permittivity and Born charges with their ground state (20 atoms, 54 k-points, 96-point k-mesh for the field's response in a reduced basis): 3.6 min on 16 vCPUs (AMD EPYC).", "Our DFT code, r²SCAN single point with band energies (20 atoms, 54 k-points, bands at 56 k-points): 6 s on 16 vCPUs (AMD EPYC).", "Our DFT code, r²SCAN single point with band energies, 7 runs (20 atoms, 54 k-points): from 10 s (bands at 7 k-points) to 20 s (bands at 29 k-points) on 4 vCPUs (Intel Xeon), summing to 1.8 min.", "Together these used 67 vCPU-minutes."]}}